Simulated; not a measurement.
{"formula": "Cr2PaMoO8", "space_group": "C2", "property": "magnetic ground state among collinear orders", "method": {"name": "r²SCAN+U (U = 1 eV on Cr and 2.7 eV on Mo)", "program": "dft", "known_error": "On oxides and halides with a U in our tests, it told rightly whether a magnet has a net moment or is an antiferromagnet in 158 of 184, missed measured ordered moments by 0.3 μB on average, and gave an order to 10 of 11 that really have none."}, "notes": ["The moments are spins alone, and a site's is that within a sphere whose radius is about 0.4 of its atom's shortest bond. That holds only a third to three quarters of a 4d or 5d ion's spin.", "A label such as Cr1 counts that element's sites, in the structure's order.", "The values with spin–orbit coupling rest on a further run, with no atom moved and the spins started along c. All the others leave it out.", "Few compounds of Pa have been made, so a missing competing phase is likelier than usual.", "The gap in r²SCAN+U may be too narrow, but a U on Mo or W can also open a gap in a crystal that is really a metal.", "With a U, an order of the d orbitals can distort a crystal far more than it really does."], "caution": "Some of these results are doubtful; see the notes after them.", "values": {"magnetic_order": "ferromagnetic", "kind_of_order_is_decided_in_this_method": false, "net_moment_μB_per_formula_unit": 7.0, "magnetisation_T": 0.63, "site_moments_μB": {"Cr1": 2.38, "Cr2": 2.4, "Pa": 0.06, "Mo": 0.69}, "with_spin_orbit": {"sizes_of_spin_moments_μB": {"Cr": 2.39, "Mo": 0.69}, "net_spin_moment_μB_per_formula_unit": 6.99}, "without_it_on_the_same_k_points": {"sizes_of_spin_moments_μB": {"Cr": 2.39, "Mo": 0.69}, "net_spin_moment_μB_per_formula_unit": 7.0}, "list_of_orders": [{"order": "parallel spins", "energy_meV_per_magnetic_atom": 0}, {"order": "spins opposed in none of the Cr1–Cr2 pairs at 3.00 Å and all at 4.34 Å", "energy_meV_per_magnetic_atom": 0.0}, {"order": "spins opposed in half of the Cr1–Cr2 pairs at 3.00 Å and none at 4.34 Å", "energy_meV_per_magnetic_atom": 4.2}, {"order": "spins opposed in all of the Cr1–Cr2 pairs at 3.00 Å and all at 4.34 Å", "energy_meV_per_magnetic_atom": 7.7}]}, "structure": {"cell": {"a": 6.501, "b": 10.501, "c": 4.917, "beta": 129.57}, "sites": [["Cr", "2a", 0, 0, 0], ["Cr", "2b", 0, 0.1644, 0.5], ["Pa", "2a", 0, 0.4388, 0], ["Mo", "2b", 0, 0.712, 0.5], ["O", "4c", 0.1548, 0.8669, 0.8964], ["O", "4c", 0.1849, 0.2821, 0.4149], ["O", "4c", 0.2457, 0.5508, 0.5009], ["O", "4c", 0.2486, 0.1211, 0.0172]], "relaxed_in": "r²SCAN+U (U = 1 eV on Cr and 2.7 eV on Mo)", "starting_structure": "a calculated one from the Alexandria database"}, "ground_state": {"method": "r²SCAN+U", "program": "dft", "energy_above_hull_meV_per_atom": 127}, "notes_on_the_results": {"notes": ["By their coarse meshes of k-points, the list's energies can be several meV off.", "The crystal's relaxation moved far from the starting structure.", "The crystal's relaxation began in space group I-4m2 with 12 atoms in the primitive cell, and didn't keep that symmetry.", "The magnetic order is undecided, since the lowest states are too close to rank with confidence. One of them has opposed spins and no net moment, and the values are for another.", "No state is clearly lower than this one, of those found from 30 collinear starts. The list's distances and energies, per Cr or Mo atom, are from rougher runs with fewer k-points, on one structure close to the final one. With the two compared states relaxed and with the full k-points, the best other state lies 0.2 meV per Cr or Mo atom lower. That is so slight that parallel spins are shown by convention. The gap depends on the order: in r²SCAN+U and on the same k-points, another state, with opposed spins and no net moment, has a gap that is 0.34 eV wider. With the full k-points, and relaxed, the order of another kind that might have come closest (at 0.0 in the rougher runs) lies 0.2 meV per Cr or Mo atom below this state. The list leaves out further states, from +7.8 up.", "Parallel spins gain 758 meV per Cr or Mo atom by a distortion that changes the crystal's symmetry, to which an opposed order led, and the comparison allows for that.", "The electrons with a U may settle in several states, and this is the lowest that a search found in this cell. The orbitals with a U have less symmetry than the starting structure, and the atoms were free to follow."]}}